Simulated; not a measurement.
{"formula": "Tl2U3TiO12", "space_group": "R-3m", "property": "band gap", "method": {"name": "HSE06, without phonons or spin–orbit coupling, but for the values that name the coupling", "program": "dft", "known_error": "In our three tests on gaps that end in an empty f level, HSE06 without spin–orbit coupling lay 0 to 1.1 eV above the measured optical gap."}, "notes": ["HSE06's band edges were sought on its k-mesh, at points where the ground state's bands lie at or near their edges, and where its own levels pointed to a narrower gap. So a place that symmetry doesn't fix is usually taken from those bands, and is only rough.", "The change that spin–orbit coupling makes to the gap is from HSE06 made self-consistent with it.", "Coordinates of k are in the reciprocal axes of the conventional cell."], "structure": {"cell": {"a": 7.885, "c": 17.843}, "sites": [["Tl", "6c", 0, 0, 0.3394], ["U", "9d", 0.5, 0, 0.5], ["Ti", "3a", 0, 0, 0], ["O", "18h", 0.1184, 0.8816, 0.9387], ["O", "18h", 0.1232, 0.8768, 0.1985]], "relaxed_in": "r²SCAN", "starting_structure": "a calculated one from the Alexandria database"}, "values": {"band_gap_eV": 3.51, "gap_type": "indirect", "valence_top_at": "near k = (0.29, 0, 0.01)", "conduction_bottom_at": "zone-boundary point k = (0, 0, 1.5)", "least_direct_gap_eV": 3.66, "least_direct_gap_at": "zone-boundary point k = (0.5, 0, 0.5)", "band_gap_with_spin_orbit_eV": 2.98, "least_direct_gap_with_spin_orbit_eV": 3.13}, "ground_state": {"method": "r²SCAN", "program": "dft", "energy_above_hull_meV_per_atom": 62, "band_gap_eV": 1.97, "band_gap_with_spin_orbit_eV": 1.48, "magnetic_order": "none"}, "run_times": {"this_property": ["HSE06 single point with band energies, 2 runs (18 atoms): 46 s (16 k-points, bands at 3 k-points) and 3.7 min (3×3×3 k-mesh, bands at 4 k-points) on 16 vCPUs (Intel Xeon).", "HSE06+SOC single point with band energies (18 atoms, 16 k-points, bands at 3 k-points): 3.0 min on 32 vCPUs (Intel Xeon).", "Together these used 2.8 vCPU-hours."]}}